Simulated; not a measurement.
{"material": "Au(111) on PbF₂(110) (fluorite structure)", "family": "metal films on oxides and halides", "design": {"metal": "Au(111)", "substrate": "PbF2(110)"}, "interface": "Au(111) on PbF₂(110) (fluorite structure)", "metal_structure": "fcc", "model": "A clean film on a clean face, at 0 K. It is strained to a common cell with at least six of its atoms to a layer, and never to a smaller one or a multiple of that, even where the two lattices match, so it usually meets the face at many different sites. The work of adhesion is the work to part them, or twice the metal's surface energy if that is less. The contact angle follows from it by the Young–Dupré equation.", "method": "r²SCAN+rVV10 with PAW at 450 eV, in the DFT code. The learned potential PET-MAD searched for the face's reconstruction and the film's placing, and DFT relaxed the lowest that it found, with the ceramic's lower half held and the film's outer layers rigid. There is no dipole correction. Each material's crystal and surface energy, and an insulator's band edges, were calculated once beforehand, and aren't among this design's timed runs.", "check_against_measurements": {"summary": "The work of adhesion was compared with published wetting, mostly read at second hand (Harding 1970, Ogino 1973, Li 1992, Gladkikh 2015, and others). Nearly all is of liquid drops, whose works were divided by 0.78, the median ratio of the liquids' measured tensions to the calculated surface energies. On 46 pairs, changes were 0.73 J/m² off, against 0.84 for predicting none, but changes of substrate alone were no better than predicting none, and Fe, Co and Ni on silica came out about 1 J/m² too low. So the least change is supported only for a change of metal. A single contact angle, fitted to all pairs, does better, at 0.60. Pairs that reacted in the laboratory were left out, though some are allowed here, such as Ti on MgO. The angle was not scored, and the height and the barrier are unchecked. Three pairs that were found later, on Y₂O₃ and BaTiO₃, were missed by 0.4 to 0.6 J/m², and leave those figures nearly as they are. Only 16 of the listed crystals were compared, so the rest are unchecked, as are films of Sb, Bi and compounds.", "properties": {"work of adhesion": {"bar": "missed, with an error in a change of 0.73 J/m² where at most 0.45 was allowed, and 73% of signs right where 80% were needed", "least_change_taken_as_resolved": "0.8 J/m²"}}, "failed": {"a work of adhesion's change between two substrates": "an error in a change of 0.68 J/m², against a bar of 0.45 and 0.60 for predicting no change"}}, "known_limit": "The work to part is the strained film's, while the metal's surface energy is the unstrained one. The contact angle, the cap on the work of adhesion and any interface energy therefore mix the two, and may be biased where the strain changes the film's area by over 5%, as it does in this cell. The size of that bias wasn't calculated.", "warnings": ["There is no spin–orbit coupling, which weakens the bonds of metallic bismuth, and lowers the conduction edge of a compound of lead or bismuth."], "work_of_adhesion_J_per_m2": 0.49, "work_to_part_J_per_m2": 0.49, "work_to_part_before_sides_relax_J_per_m2": 0.5, "work_to_part_by_PET_MAD_J_per_m2": 0.18, "given_back_as_sides_relax_J_per_m2": {"film": 0.0, "ceramic": 0.01}, "contact_angle_degrees": 127, "metal_surface_energy_J_per_m2": 1.22, "ceramic_surface_energy_mean_of_both_faces_J_per_m2": 0.43, "first_layer_above_highest_ceramic_atom_angstrom": 2.9, "first_layer_to_nearest_ceramic_atom": {"Au–F": {"least_angstrom": 2.91, "mean_angstrom": 3.34, "film_atoms": 16, "film_atoms_near_the_least": 4, "near_means_within_angstrom": 0.35}, "Au–Pb": {"least_angstrom": 2.96, "mean_angstrom": 3.63, "film_atoms": 16, "film_atoms_near_the_least": 3, "near_means_within_angstrom": 0.35}}, "in_the_top_angstrom_of_a_cell_of_the_bare_face": "1 Pb and 2 F", "area_angstrom2": 122.7, "film_principal_strains": [0.0368, 0.0159], "angle_as_laid_between_film_shortest_in_plane_bond_and_face_shortest_repeat_degrees": 29.5, "k_mesh": [4, 2, 1], "electron_barrier_with_HSE06_edges_eV": 3.24, "ceramic_HSE06_gap_on_its_mesh_eV": 5.75, "barrier_range_over_the_middle_atoms_eV": 0.42, "barrier_definition": "The bulk's HSE06 conduction edge, lined up on the electrostatic potential at the slab's middle atoms, less the slab's r²SCAN+rVV10 Fermi level. The range is the span of those atoms' line-ups. That span is between single sites of a thin, relaxed slab, and isn't the mean's error. In 173 test designs the innermost atoms alone moved the mean by at most about 0.25 eV.", "bulk_HSE06_and_r2SCAN_edges_seconds_on_16_CPUs": 18, "crystals": ["PbF₂ is indexed in Fm-3m, with a = 5.891 Å, as DFT relaxed it. It started from the Crystallography Open Database's entry 9014557, which PET-MAD relaxed first."], "structure_relaxed_by_PET_MAD": {"cell_angstrom": [[0.0, 5.891, 0.0], [-20.827, 0.0, 0.0], [0.0, 0.0, 27.085]], "elements": ["F", "F", "F", "F", "F", "Pb", "Pb", "Pb", "Pb", "Pb", "F", "F", "F", "F", "F", "F", "F", "F", "F", "F", "Pb", "Pb", "Pb", "Pb", "Pb", "F", "F", "F", "F", "F", "F", "F", "F", "F", "F", "Pb", "Pb", "Pb", "Pb", "Pb", "F", "F", "F", "F", "F", "F", "F", "F", "F", "F", "Pb", "Pb", "Pb", "Pb", "Pb", "F", "F", "F", "F", "F", "Au", "Au", "Au", "Au", "Au", "Au", "Au", "Au", "Au", "Au", "Au", "Au", "Au", "Au", "Au", "Au", "Au", "Au", "Au", "Au", "Au", "Au", "Au", "Au", "Au", "Au", "Au", "Au", "Au", "Au", "Au", "Au", "Au", "Au", "Au", "Au", "Au", "Au", "Au", "Au", "Au", "Au", "Au", "Au", "Au", "Au", "Au", "Au", "Au", "Au", "Au", "Au", "Au", "Au", "Au", "Au", "Au", "Au", "Au", "Au", "Au", "Au", "Au", "Au"], "positions_angstrom": [[-14.579, 1.367, 5.55], [-10.414, 1.367, 5.55], [-6.249, 1.367, 5.55], [-2.083, 1.367, 5.55], [-18.745, 1.367, 5.55], [-16.655, 5.89, 5.5], [-12.49, 5.89, 5.5], [-8.324, 5.89, 5.5], [-4.159, 5.89, 5.5], [-20.82, 5.89, 5.5], [-14.58, 4.522, 5.549], [-10.414, 4.522, 5.549], [-6.249, 4.522, 5.549], [-2.083, 4.522, 5.549], [-18.745, 4.522, 5.549], [-16.661, 4.418, 7.384], [-12.496, 4.418, 7.384], [-8.331, 4.418, 7.384], [-4.165, 4.418, 7.384], [0.0, 4.418, 7.384], [-14.579, 2.945, 7.384], [-10.413, 2.945, 7.384], [-6.248, 2.945, 7.384], [-2.083, 2.945, 7.384], [-18.744, 2.945, 7.384], [-16.661, 1.473, 7.384], [-12.496, 1.473, 7.384], [-8.331, 1.473, 7.384], [-4.165, 1.473, 7.384], [0.0, 1.473, 7.384], [-14.588, 1.494, 9.718], [-10.406, 1.5, 9.728], [-6.246, 1.502, 9.732], [-2.066, 1.495, 9.726], [-18.744, 1.496, 9.737], [-16.652, -0.001, 9.761], [-12.488, 0.0, 9.739], [-8.333, -0.0, 9.75], [-4.175, -0.001, 9.74], [-0.006, -0.002, 9.78], [-14.588, 4.391, 9.717], [-10.406, 4.387, 9.727], [-6.247, 4.384, 9.731], [-2.066, 4.389, 9.725], [-18.744, 4.387, 9.737], [-16.654, 4.362, 11.639], [-12.502, 4.359, 11.586], [-8.332, 4.354, 11.607], [-4.16, 4.354, 11.587], [-0.003, 4.36, 11.656], [-14.56, 2.944, 11.612], [-10.41, 2.945, 11.631], [-6.251, 2.944, 11.631], [-2.101, 2.942, 11.616], [-18.734, 2.943, 11.615], [-16.649, 1.514, 11.644], [-12.498, 1.525, 11.588], [-8.329, 1.53, 11.608], [-4.157, 1.521, 11.594], [0.001, 1.513, 11.661], [-21.281, 7.333, 14.508], [-39.508, 5.88, 14.553], [-26.492, 7.333, 14.532], [-23.9, 5.881, 14.52], [-21.282, 10.321, 14.511], [-39.513, 8.824, 14.609], [-31.698, 7.33, 14.536], [-29.096, 5.877, 14.489], [-26.492, 10.315, 14.532], [-23.894, 8.825, 14.573], [-36.914, 7.332, 14.513], [-34.295, 5.878, 14.514], [-31.698, 10.313, 14.536], [-29.093, 8.822, 14.562], [-36.913, 10.316, 14.516], [-34.304, 8.822, 14.568], [-22.156, 8.82, 16.877], [-40.402, 7.344, 16.904], [-27.367, 8.82, 16.893], [-24.774, 7.345, 16.898], [-22.176, 5.875, 16.877], [-40.401, 10.297, 16.905], [-32.578, 8.819, 16.891], [-29.98, 7.34, 16.888], [-27.388, 5.875, 16.886], [-24.774, 10.296, 16.898], [-37.773, 8.819, 16.888], [-35.193, 7.341, 16.884], [-32.592, 5.874, 16.898], [-29.98, 10.297, 16.889], [-37.79, 5.874, 16.896], [-35.192, 10.297, 16.885], [-23.049, 10.288, 19.218], [-20.446, 8.816, 19.218], [-28.256, 10.288, 19.218], [-25.652, 8.816, 19.218], [-23.049, 7.343, 19.218], [-20.446, 5.87, 19.218], [-33.462, 10.288, 19.218], [-30.859, 8.816, 19.218], [-28.256, 7.343, 19.218], [-25.652, 5.87, 19.218], [-38.669, 10.288, 19.218], [-36.066, 8.816, 19.218], [-33.462, 7.343, 19.218], [-30.859, 5.87, 19.218], [-38.669, 7.343, 19.218], [-36.066, 5.87, 19.218], [-21.313, 7.343, 21.585], [-39.537, 5.87, 21.585], [-26.52, 7.343, 21.585], [-23.917, 5.87, 21.585], [-21.313, 10.288, 21.585], [-39.537, 8.816, 21.585], [-31.727, 7.343, 21.585], [-29.123, 5.87, 21.585], [-26.52, 10.288, 21.585], [-23.917, 8.816, 21.585], [-36.933, 7.343, 21.585], [-34.33, 5.87, 21.585], [-31.727, 10.288, 21.585], [-29.123, 8.816, 21.585], [-36.933, 10.288, 21.585], [-34.33, 8.816, 21.585]]}, "structure_relaxed_by_DFT": {"cell_angstrom": [[0.0, 5.891, 0.0], [-20.827, 0.0, 0.0], [0.0, 0.0, 27.085]], "elements": ["F", "F", "F", "F", "F", "Pb", "Pb", "Pb", "Pb", "Pb", "F", "F", "F", "F", "F", "F", "F", "F", "F", "F", "Pb", "Pb", "Pb", "Pb", "Pb", "F", "F", "F", "F", "F", "F", "F", "F", "F", "F", "Pb", "Pb", "Pb", "Pb", "Pb", "F", "F", "F", "F", "F", "F", "F", "F", "F", "F", "Pb", "Pb", "Pb", "Pb", "Pb", "F", "F", "F", "F", "F", "Au", "Au", "Au", "Au", "Au", "Au", "Au", "Au", "Au", "Au", "Au", "Au", "Au", "Au", "Au", "Au", "Au", "Au", "Au", "Au", "Au", "Au", "Au", "Au", "Au", "Au", "Au", "Au", "Au", "Au", "Au", "Au", "Au", "Au", "Au", "Au", "Au", "Au", "Au", "Au", "Au", "Au", "Au", "Au", "Au", "Au", "Au", "Au", "Au", "Au", "Au", "Au", "Au", "Au", "Au", "Au", "Au", "Au", "Au", "Au", "Au", "Au", "Au", "Au"], "positions_angstrom": [[-14.579, 1.367, 5.55], [-10.414, 1.367, 5.55], [-6.249, 1.367, 5.55], [-2.083, 1.367, 5.55], [-18.745, 1.367, 5.55], [-16.655, 5.89, 5.5], [-12.49, 5.89, 5.5], [-8.324, 5.89, 5.5], [-4.159, 5.89, 5.5], [-20.82, 5.89, 5.5], [-14.58, 4.522, 5.549], [-10.414, 4.522, 5.549], [-6.249, 4.522, 5.549], [-2.083, 4.522, 5.549], [-18.745, 4.522, 5.549], [-16.661, 4.418, 7.384], [-12.496, 4.418, 7.384], [-8.331, 4.418, 7.384], [-4.165, 4.418, 7.384], [0.0, 4.418, 7.384], [-14.579, 2.945, 7.384], [-10.413, 2.945, 7.384], [-6.248, 2.945, 7.384], [-2.083, 2.945, 7.384], [-18.744, 2.945, 7.384], [-16.661, 1.473, 7.384], [-12.496, 1.473, 7.384], [-8.331, 1.473, 7.384], [-4.165, 1.473, 7.384], [0.0, 1.473, 7.384], [-14.594, 1.492, 9.726], [-10.406, 1.499, 9.722], [-6.251, 1.498, 9.72], [-2.065, 1.496, 9.733], [-18.746, 1.503, 9.767], [-16.654, -0.002, 9.781], [-12.485, -0.001, 9.719], [-8.331, -0.001, 9.746], [-4.174, -0.001, 9.722], [-0.006, -0.002, 9.784], [-14.594, 4.396, 9.726], [-10.406, 4.39, 9.722], [-6.251, 4.391, 9.721], [-2.064, 4.393, 9.733], [-18.746, 4.384, 9.767], [-16.651, 4.365, 11.636], [-12.495, 4.363, 11.549], [-8.329, 4.364, 11.592], [-4.165, 4.364, 11.552], [-0.008, 4.365, 11.645], [-14.54, 2.943, 11.594], [-10.412, 2.945, 11.603], [-6.25, 2.944, 11.6], [-2.121, 2.943, 11.601], [-18.741, 2.943, 11.621], [-16.649, 1.517, 11.639], [-12.493, 1.525, 11.55], [-8.329, 1.526, 11.592], [-4.167, 1.524, 11.553], [-0.01, 1.516, 11.649], [-21.298, 7.328, 14.52], [-39.526, 5.87, 14.55], [-26.512, 7.327, 14.558], [-23.908, 5.869, 14.525], [-21.298, 10.303, 14.523], [-39.532, 8.814, 14.585], [-31.72, 7.328, 14.564], [-29.114, 5.865, 14.507], [-26.511, 10.294, 14.558], [-23.906, 8.813, 14.572], [-36.933, 7.329, 14.518], [-34.321, 5.867, 14.526], [-31.72, 10.29, 14.564], [-29.115, 8.809, 14.569], [-36.932, 10.301, 14.52], [-34.33, 8.811, 14.568], [-22.158, 8.816, 16.831], [-40.411, 7.338, 16.843], [-27.375, 8.814, 16.847], [-24.78, 7.338, 16.843], [-22.186, 5.871, 16.828], [-40.41, 10.292, 16.843], [-32.596, 8.812, 16.848], [-29.989, 7.333, 16.84], [-27.404, 5.868, 16.838], [-24.779, 10.292, 16.842], [-37.784, 8.815, 16.833], [-35.21, 7.334, 16.834], [-32.613, 5.867, 16.845], [-29.988, 10.292, 16.84], [-37.804, 5.87, 16.836], [-35.209, 10.293, 16.834], [-23.04, 10.29, 19.097], [-20.437, 8.817, 19.097], [-28.247, 10.29, 19.097], [-25.643, 8.817, 19.097], [-23.04, 7.344, 19.097], [-20.437, 5.872, 19.097], [-33.453, 10.29, 19.097], [-30.85, 8.817, 19.097], [-28.247, 7.344, 19.097], [-25.643, 5.872, 19.097], [-38.66, 10.29, 19.097], [-36.057, 8.817, 19.097], [-33.453, 7.344, 19.097], [-30.85, 5.872, 19.097], [-38.66, 7.344, 19.097], [-36.057, 5.872, 19.097], [-21.304, 7.344, 21.465], [-39.528, 5.872, 21.465], [-26.511, 7.344, 21.465], [-23.908, 5.872, 21.465], [-21.304, 10.29, 21.465], [-39.528, 8.817, 21.465], [-31.718, 7.344, 21.465], [-29.114, 5.872, 21.465], [-26.511, 10.29, 21.465], [-23.908, 8.817, 21.465], [-36.924, 7.344, 21.465], [-34.321, 5.872, 21.465], [-31.718, 10.29, 21.465], [-29.114, 8.817, 21.465], [-36.924, 10.29, 21.465], [-34.321, 8.817, 21.465]]}, "run_times": ["search of a film's placings with PET-MAD (124 atoms): 72 s on 16 vCPUs (AMD EPYC).", "r²SCAN+rVV10 relaxation of a slab, 5 runs (60 to 124 atoms): 75 to 377 s each on 16 vCPUs (AMD EPYC, Intel Xeon).", "r²SCAN+rVV10 levels of a slab (124 atoms): 130 s on 16 vCPUs (AMD EPYC)."]}